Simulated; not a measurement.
{"material": "amorphous Sn₅₄Zn₂₉Al₁₇ oxide", "family": "amorphous oxide semiconductors", "design": {"base": "Sn", "second": "Al", "second_percent": 17, "third": "Zn", "third_percent": 29, "fourth": null, "fourth_percent": 0}, "nominal_atomic_percent": {"Al": 6.48, "O": 61.9, "Sn": 20.57, "Zn": 11.05}, "method": "One cell of this glass, which learned potentials quenched from the melt and DFT then relaxed. One cell's values scatter about the glass's. Springs kept the hot anions from pairing. So fast a quench leaves more disorder than a real glass has, and the composition may really crystallise or unmix. VASP then calculated the cells in r²SCAN+rVV10 at one k-point, without spin. A cell counts as relaxed if no force is over 0.15 eV/Å. A learned potential proposes how the ions follow a strain or a field, and directions in which it slides are pinned. That can leave one cell's modulus a fifth too high. The moduli are Voigt's averages, an upper bound. Neighbours are counted within 1.32 times the cation's usual distance to its three nearest anions, and their means are over the cations. The mean bond length averages each kind of bond's median. The formation energy is from the elements' crystals and molecules, whose runs had their own cutoff and k-meshes, with no correction. The electrons' responses are plain r²SCAN's. The spectrum is of independent electrons on a finer mesh, with the empty bands raised by HSE06's shift. Tauc's line is fitted where α is 30,000 to 200,000 per cm, and no gap is given where it ends well below the cells' lowest transitions. The index is at 633 nm, from ε∞ in a finite field, with that spectrum's dispersion.", "check_against_measurements": {"summary": "Against measurements on dense films and bulk glasses of oxides and oxynitrides, this method's mean error, and its root-mean-square error in a change, were: density 1% low and 5% (45 cases); Young's modulus 18% low and 21% (29 cases); index 1% high and 3% (34 cases); dielectric constant κ 3% low and 37% (76 cases); Tauc gap 13% low and 23% (31 cases, and 1 with no value). Over amorphous materials of all sorts, they were 1% high and 2% for 50 bond lengths, and 1% high and 13% for 53 coordination numbers. No formation energy or thermal conductivity was compared.", "properties": {"density": {"bar": "met", "least_change_taken_as_resolved": "12%"}, "Young's modulus": {"bar": "missed, with an error in a change of 21% (23% among films), against a bar of 11% and 64% for predicting no change", "least_change_taken_as_resolved": "26%"}, "refractive index": {"bar": "missed, with an error in a change of 4.1% among films, against a bar of 3.5% and 19% for predicting no change", "least_change_taken_as_resolved": "7%"}, "dielectric constant κ": {"bar": "missed, with an error in a change of 37% (45% among films), against a bar of 15% and 90% for predicting no change", "least_change_taken_as_resolved": "57%"}, "mean bond length": {"bar": "missed, with an error in a change of 2.7% among films, against a bar of 2% and 22% for predicting no change", "least_change_taken_as_resolved": "4%"}, "mean coordination number": {"bar": "missed, with an error in a change of 13% (15% among films), against a bar of 10% and 69% for predicting no change", "least_change_taken_as_resolved": "17%"}}}, "atoms_in_the_cell": {"Al": 6, "O": 62, "Sn": 21, "Zn": 11}, "density_g_per_cm3": 6.022, "youngs_modulus_gpa": 139.678, "mean_coordination": 5.395, "mean_bond_length_angstrom": 2.022, "formation_energy_ev_per_atom": -1.94, "bulk_modulus_gpa": 126.023, "shear_modulus_gpa": 53.098, "failures": [], "structure_from_the_learned_potential": {"cubic_cell_side_angstrom": 10.646, "positions_angstrom": {"Al": [[0.606, 1.731, 1.224], [0.462, 9.897, 6.222], [4.578, 2.875, 2.199], [8.092, 2.085, 10.206], [3.24, 0.027, 2.002], [7.231, 6.58, 7.396]], "O": [[0.381, 7.989, 7.227], [9.538, 5.912, 4.103], [6.373, 2.368, 9.257], [1.601, 6.636, 5.098], [8.89, 1.07, 8.864], [7.487, 8.489, 6.671], [4.331, 3.023, 6.892], [0.894, 5.42, 10.064], [4.304, 1.343, 1.252], [4.693, 5.44, 8.323], [9.609, 3.349, 5.559], [3.869, 7.153, 3.406], [8.67, 8.955, 9.707], [1.396, 0.927, 10.192], [10.408, 0.155, 1.36], [1.569, 6.134, 2.123], [8.783, 9.958, 3.049], [10.618, 8.222, 1.72], [3.942, 5.121, 5.255], [4.477, 10.094, 3.201], [6.855, 2.791, 6.4], [3.717, 3.858, 9.943], [5.061, 0.133, 6.306], [0.547, 0.34, 4.736], [9.576, 4.81, 1.767], [6.615, 8.317, 4.06], [4.445, 7.867, 6.009], [2.084, 9.198, 2.788], [7.267, 4.96, 8.291], [1.083, 8.552, 9.964], [3.98, 0.758, 9.116], [3.505, 8.55, 8.378], [5.76, 3.58, 1.143], [6.39, 7.557, 8.687], [1.236, 3.887, 4.062], [6.354, 10.443, 8.577], [7.865, 3.285, 3.123], [7.197, 0.635, 4.353], [8.977, 6.059, 6.922], [7.451, 1.076, 0.881], [10.058, 8.611, 4.791], [0.926, 0.064, 7.816], [1.944, 1.138, 2.438], [9.132, 6.427, 9.919], [3.28, 6.707, 0.207], [6.161, 8.975, 0.58], [9.265, 10.376, 6.449], [6.047, 5.111, 3.571], [6.067, 5.957, 0.187], [9.76, 3.594, 8.441], [3.155, 9.611, 0.531], [10.155, 2.122, 2.801], [1.827, 2.782, 8.096], [2.142, 9.267, 5.83], [1.976, 5.906, 7.697], [7.776, 6.834, 1.811], [3.483, 4.27, 2.317], [6.474, 5.754, 5.994], [4.901, 2.494, 3.909], [7.868, 3.875, 10.636], [1.578, 3.146, 0.768], [9.925, 2.422, 0.025]], "Sn": [[9.828, 3.95, 3.67], [5.43, 6.754, 4.61], [7.42, 7.481, 10.508], [8.081, 9.486, 4.916], [7.157, 4.836, 1.866], [0.21, 1.834, 8.73], [8.452, 3.985, 6.979], [2.395, 10.04, 9.247], [0.176, 9.829, 3.098], [8.22, 9.958, 8.083], [5.376, 1.474, 7.719], [5.873, 4.315, 9.697], [3.082, 4.279, 7.924], [2.547, 7.562, 6.782], [8.244, 1.29, 2.712], [9.783, 4.53, 10.376], [2.441, 4.895, 0.65], [2.591, 5.426, 3.763], [10.331, 6.812, 5.677], [2.009, 7.944, 1.151], [5.529, 3.852, 5.294]], "Zn": [[5.33, 9.068, 7.341], [4.542, 7.065, 9.445], [3.315, 8.905, 4.332], [1.325, 1.967, 4.095], [5.712, 0.191, 0.004], [10.119, 9.421, 0.152], [0.221, 6.99, 8.985], [5.904, 8.902, 2.4], [9.682, 6.706, 2.301], [3.075, 2.068, 10.377], [5.264, 0.682, 4.498]]}}, "structure_relaxed_by_dft": {"cubic_cell_side_angstrom": 10.638, "positions_angstrom": {"Al": [[0.607, 1.733, 1.229], [0.469, 9.887, 6.225], [4.567, 2.873, 2.205], [8.082, 2.084, 10.198], [3.238, 0.019, 2.008], [7.232, 6.574, 7.394]], "O": [[0.378, 8.009, 7.212], [9.53, 5.912, 4.102], [6.377, 2.366, 9.245], [1.604, 6.628, 5.101], [8.891, 1.056, 8.871], [7.492, 8.471, 6.662], [4.336, 3.017, 6.899], [0.893, 5.414, 10.057], [4.296, 1.34, 1.261], [4.681, 5.444, 8.305], [9.593, 3.363, 5.546], [3.879, 7.143, 3.4], [8.669, 8.936, 9.689], [1.407, 0.94, 10.181], [10.41, 0.155, 1.354], [1.565, 6.135, 2.126], [8.777, 9.96, 3.045], [10.603, 8.222, 1.713], [3.924, 5.099, 5.265], [4.482, 10.076, 3.191], [6.857, 2.78, 6.394], [3.707, 3.856, 9.922], [5.049, 0.122, 6.3], [0.547, 0.333, 4.737], [9.587, 4.812, 1.768], [6.627, 8.298, 4.055], [4.45, 7.846, 6.008], [2.089, 9.189, 2.782], [7.258, 4.954, 8.29], [1.088, 8.546, 9.951], [3.987, 0.756, 9.116], [3.506, 8.549, 8.374], [5.734, 3.579, 1.132], [6.389, 7.552, 8.674], [1.229, 3.893, 4.056], [6.36, 10.432, 8.567], [7.85, 3.285, 3.114], [7.191, 0.639, 4.365], [8.976, 6.055, 6.921], [7.434, 1.076, 0.884], [10.052, 8.603, 4.777], [0.924, 0.065, 7.816], [1.94, 1.131, 2.443], [9.119, 6.418, 9.898], [3.274, 6.704, 0.209], [6.159, 8.965, 0.571], [9.26, 10.374, 6.436], [6.039, 5.1, 3.57], [6.05, 5.957, 0.177], [9.739, 3.581, 8.439], [3.157, 9.605, 0.53], [10.141, 2.117, 2.8], [1.796, 2.802, 8.04], [2.154, 9.267, 5.83], [1.958, 5.911, 7.693], [7.767, 6.817, 1.805], [3.479, 4.273, 2.321], [6.477, 5.737, 5.993], [4.895, 2.49, 3.91], [7.857, 3.873, 0.0], [1.583, 3.145, 0.774], [9.917, 2.426, 0.031]], "Sn": [[9.817, 3.952, 3.658], [5.439, 6.745, 4.608], [7.416, 7.473, 10.499], [8.078, 9.481, 4.91], [7.134, 4.829, 1.858], [0.215, 1.835, 8.727], [8.441, 3.984, 6.977], [2.398, 10.036, 9.24], [0.182, 9.825, 3.093], [8.221, 9.947, 8.073], [5.377, 1.462, 7.712], [5.861, 4.31, 9.68], [3.073, 4.283, 7.908], [2.556, 7.56, 6.781], [8.228, 1.292, 2.713], [9.772, 4.53, 10.374], [2.438, 4.896, 0.652], [2.587, 5.424, 3.765], [10.324, 6.815, 5.673], [1.999, 7.941, 1.145], [5.524, 3.845, 5.295]], "Zn": [[5.334, 9.048, 7.34], [4.541, 7.063, 9.443], [3.321, 8.894, 4.332], [1.315, 1.969, 4.098], [5.696, 0.194, 0.01], [10.107, 9.419, 0.139], [0.22, 6.987, 8.972], [5.897, 8.88, 2.395], [9.679, 6.708, 2.304], [3.086, 2.065, 10.385], [5.25, 0.672, 4.494]]}}, "run_times": ["melt and quench on the learned potential PET-MAD-S 1.6 (with VASP's single points, to correct its pressure), 6 runs (97 to 102 atoms): 2,014 to 5,495 s each on 16 vCPUs (AMD EPYC, Intel Xeon).", "r²SCAN+rVV10 relaxation in VASP, 6 runs (97 to 102 atoms): 504 to 1,003 s each on 16 vCPUs (AMD EPYC, Intel Xeon).", "r²SCAN response to a field in VASP, 4 runs (97 to 102 atoms): 1,417 to 3,346 s each on 16 vCPUs (AMD EPYC, Intel Xeon).", "r²SCAN+rVV10 force constants in VASP, 4 runs (97 to 102 atoms): 672 to 2,939 s each on 16 vCPUs (AMD EPYC, Intel Xeon).", "r²SCAN+rVV10 elastic constants in VASP, 5 runs (97 to 102 atoms): 1,646 to 2,923 s each on 16 vCPUs (AMD EPYC, Intel Xeon).", "HSE06 levels in VASP, 4 runs (97 to 102 atoms): 160 to 302 s each on 16 vCPUs (AMD EPYC, Intel Xeon).", "r²SCAN optical spectrum in VASP, 4 runs (97 to 102 atoms): 898 to 1,969 s each on 16 vCPUs (AMD EPYC, Intel Xeon).", "r²SCAN+rVV10 elastic constants in VASP, with no result: 2,236 s on 16 vCPUs (AMD EPYC)."]}